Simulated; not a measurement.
{"case": "N in place of Si at the interface of NiSi(001) on Si(001)", "method": "The results below are calculated by density functional theory, and not measured. Each follows the name of its functional. The learned potential PET-MAD relaxed 304 starting structures. From its lowest, undistorted sites, forms found in other regions and displacements of the best, r²SCAN in our DFT code (PAW, 500 eV, Gaussian smearing of 0.1 eV) relaxed 37 to 0.02 eV/Å on a shifted 3×2 k-mesh, and gave the listed sites' values on 5×4. The slab has a dipole correction. Its two ends are held, at the distance that PET-MAD's relaxation or else the clean cell gave, unless r²SCAN's stress across it was over 0.3 GPa and so reset that. HSE06, also in our DFT code, ran on the whole cell at r²SCAN's structures. Its value is its difference from r²SCAN on 2×2, added to r²SCAN's. Taking that on 2×2 with another shift instead moves the energies and shifts that are given by up to 0.03 eV. For 4 of HSE06's sites our DFT code warned that a state with a gap or unpaired electrons might lie lower, which wasn't pursued. Band edges are the bulk crystal's in the same functional, placed in the cell by the potential at its atoms. A site has spin only where a moment is given. Nothing has spin–orbit coupling.", "check_against_measurements": "This method failed its check against measurements: r²SCAN missed 14 segregation and partition energies at silicides and germanides by 0.46 eV (root mean square), against 0.28 eV for guessing zero, though nearly all of those rest on one study each and about half weren't at equilibrium. Its shifts at the lowest site missed 22 measured changes in the effective barrier, mostly at unknown densities of dopant, by 0.26 eV, against 0.29 eV for guessing no change, and had the right sign for only 11 of the 15 that were 0.1 eV or more. No measurement tested the segregation energy from the semiconductor's interior, which site is lowest, the barriers themselves, or any value in HSE06 or at the lower density.", "numerical_checks": "In 24 cases at contacts, r²SCAN single points in VASP came within 0.08 eV of our DFT code's for one segregation energy each and any shift, and a finer k-mesh moved those by up to 0.04 eV. A longer search found no lower site for that energy but for a form of Se in Si that only a dense sheet can take. A slab thinner by a fifth moved four dopants' energies at one contact by up to 0.07 eV from the semiconductor's interior and 0.13 eV from the metal's.", "limits": "This is one ordered interface at 0 K, with one dopant atom in each cell. It has no steps, dislocations, vacancies, clusters or second phases, which can dominate a real sample, and nothing tests whether so much of the dopant would dissolve.", "interface": "Calculated figures here are r²SCAN's, unless another method is named. NiSi (MnP type, space group Pnma, with a = 5.11, b = 3.35 and c = 5.57 Å before straining) is laid with its (001) face on Si(001), and its [2 1 0] direction along the semiconductor's [0 1 0]. The semiconductor has r²SCAN's own lattice, and the contact is strained to fit it, by +1.3% along that direction and +2.7% across it, with a shear strain of 0.5%. That leaves it under a mean tension of 3.5 GPa, which a relaxed film lacks. That stress lowers a dopant's energy inside the contact by about 0.11 eV for each 5 Å³ that it adds, and does the opposite for one that shrinks the crystal. This orientation was picked because it fits a small cell, and needn't be the one in which a real film grows. The Si ends in a plane of 5 Si (a whole one has 6), with 1 bond between those atoms. The next plane has 1 Ni, and the one over it 6 Si. At the interface, 1 Si and 1 Ni lie off the contact's own sites, and are counted with it. The bonds from the semiconductor to the contact, up to 1.2 times the sum of the covalent radii, are 8 Si–Ni of 2.30 to 2.79 Å and 7 Si–Si of 2.32 to 2.61 Å. The slab has 30 Å of the semiconductor under 17 Å of the contact. The contact's far face is held on the strained crystal's sites, and is bare. Hydrogen closes every bond of the semiconductor's far face. The learned potential PET-MAD searched over where each crystal ends and how the two lie, with single atoms of Ni and Si added or removed, and r²SCAN relaxed 10 of its lowest structures. The lowest of those was taken. Short anneals with that potential then found no lower arrangement of the same atoms, and in r²SCAN another is only 0.07 eV higher. The search may have missed a lower structure, and kept only abrupt ones, so any mixing or further reaction of the two crystals is left out. The structure wasn't compared with a measured one.", "definitions": "The segregation energy is that of the cell with N on the lowest site found at the interface, less that with it on the lowest found in one side's interior, both in place of Si. It is negative where the dopant prefers the interface, which reaches from about 3.4 Å under the boundary to 3.7 Å over it. The boundary is the height at which Si, below, meets NiSi. The energies in sites count from that lowest site at the interface. Every cell is neutral and has one dopant, so in an interior too the dopants form a sheet. Its carriers can pass to the other side, 1 to 2 nm away, so that reference isn't a bulk crystal's at a set Fermi level. The shift is the doped cell's barrier for electrons less the clean cell's, from the electrostatic potential at the deep atoms of each side, so that it includes any band bending in the first 1 to 2 nm. The barrier for holes changes by as much the other way. A barrier lies between the Fermi level and a band edge of bulk Si, and is negative where the Fermi level is in that band. N was also tried in place of Ni or as an interstitial, with DFT only where the potential put that near the lowest. Sites that replace different atoms are compared at the chemical potentials that the crystals Si and NiSi set.", "warnings": ["HSE06 had a coarse k-mesh here, on which other contacts' shifts were up to about 0.1 eV off.", "In r²SCAN the fit leaves NiSi under a mean tension of 3.5 GPa, which can move a misfitting dopant's energy there by tenths of an eV from a relaxed film's.", "There is no value at a lower density, so how far the results are from a lone dopant's is untested.", "Some of these results are doubtful; see the notes after them."], "dopant_density_in_1e14_per_cm2": 1.12, "segregation_energy_eV": {"from the interior of Si": {"r2SCAN": -2.33, "HSE06": null}, "from the interior of NiSi": {"r2SCAN": -4.07, "HSE06": -4.42}}, "electron_barrier_shift_eV": {"r2SCAN": -0.09, "HSE06": -0.1}, "lowest_site_at_the_interface": {"relaxed_in": "r2SCAN", "place": "the first atomic layer of Si", "sort": "in place of Si", "height_over_the_boundary_A": -0.5, "neighbours": "3 Si at 1.78 to 1.80 Å", "replaces_atom": 150, "moved_off_that_site_A": 0.8, "largest_move_of_another_atom_A": 0.9}, "partition_energy_eV": {"inside NiSi less inside Si": {"r2SCAN": 1.74, "HSE06": null}}, "barriers_eV": {"r2SCAN": {"clean": {"for electrons": 0.67, "for holes": 0.11}, "doped": {"for electrons": 0.58, "for holes": 0.2}}, "HSE06": {"clean": {"for electrons": 0.9, "for holes": 0.25}, "doped": {"for electrons": 0.8, "for holes": 0.35}}}, "over_all_sorts_of_site_in_r2SCAN": {"lowest_sort": {"at the interface": "as an interstitial", "inside Si": "as an interstitial", "inside NiSi": "in place of Ni"}, "segregation_energy_eV": {"from the interior of Si": -2.48, "from the interior of NiSi": -1.94}, "electron_barrier_shift_eV": -0.01}, "sites": [{"relaxed_in": "r2SCAN", "place": "the interior of Si", "sort": "in place of Si", "height_over_the_boundary_A": -13.6, "neighbours": "4 Si at 2.00 to 2.04 Å", "replaces_atom": 65, "counts_as_the_interface": false, "energy_eV": {"r2SCAN": 2.47}, "raises_the_upper_ends_levels_against_the_lowers_by_eV": {"r2SCAN": 0.46}}, {"relaxed_in": "r2SCAN", "place": "the interior of Si", "sort": "as an interstitial", "height_over_the_boundary_A": -13.6, "neighbours": "3 Si at 1.72 to 1.77 Å", "largest_move_of_another_atom_A": 0.7, "moment_muB": {"r2SCAN": 0.8}, "counts_as_the_interface": false, "energy_eV": {"r2SCAN": 2.19}, "raises_the_upper_ends_levels_against_the_lowers_by_eV": {"r2SCAN": 0.28}}, {"relaxed_in": "r2SCAN", "place": "the interior of Si", "sort": "in place of Si", "height_over_the_boundary_A": -13.3, "neighbours": "3 Si at 1.83 to 1.84 Å", "replaces_atom": 65, "moved_off_that_site_A": 0.6, "moment_muB": {"r2SCAN": 1.0}, "counts_as_the_interface": false, "energy_eV": {"r2SCAN": 2.33, "HSE06": null}}, {"relaxed_in": "r2SCAN", "place": "the seventh atomic layer of Si", "sort": "in place of Si", "height_over_the_boundary_A": -8.2, "neighbours": "4 Si at 2.01 to 2.02 Å", "replaces_atom": 105, "counts_as_the_interface": false, "energy_eV": {"r2SCAN": 2.31}, "raises_the_upper_ends_levels_against_the_lowers_by_eV": {"r2SCAN": 0.47}}, {"relaxed_in": "r2SCAN", "place": "the third atomic layer of Si", "sort": "in place of Si", "height_over_the_boundary_A": -2.9, "neighbours": "4 Si at 1.93 to 2.07 Å", "replaces_atom": 130, "counts_as_the_interface": true, "energy_eV": {"r2SCAN": 1.39, "HSE06": 1.16}, "electron_barrier_shift_eV": {"r2SCAN": -0.32, "HSE06": -0.41}}, {"relaxed_in": "r2SCAN", "place": "the second atomic layer of Si", "sort": "in place of Si", "height_over_the_boundary_A": -1.9, "neighbours": "3 Si at 1.78 to 1.82 Å", "replaces_atom": 119, "moved_off_that_site_A": 0.8, "largest_move_of_another_atom_A": 0.8, "counts_as_the_interface": true, "energy_eV": {"r2SCAN": 0.39}, "electron_barrier_shift_eV": {"r2SCAN": -0.02}}, {"relaxed_in": "r2SCAN", "place": "the first atomic layer of Si", "sort": "in place of Si", "height_over_the_boundary_A": -0.5, "neighbours": "3 Si at 1.78 to 1.80 Å", "replaces_atom": 150, "moved_off_that_site_A": 0.8, "largest_move_of_another_atom_A": 0.9, "counts_as_the_interface": true, "energy_eV": {"r2SCAN": 0.0, "HSE06": 0.0}, "electron_barrier_shift_eV": {"r2SCAN": -0.09, "HSE06": -0.1}}, {"relaxed_in": "r2SCAN", "place": "the first atomic layer of Si", "sort": "in place of Si", "height_over_the_boundary_A": -0.4, "neighbours": "3 Si at 1.82 Å", "replaces_atom": 138, "moved_off_that_site_A": 0.9, "counts_as_the_interface": true, "energy_eV": {"r2SCAN": 0.57}, "electron_barrier_shift_eV": {"r2SCAN": -0.07}}, {"relaxed_in": "r2SCAN", "place": "the interface", "sort": "as an interstitial", "height_over_the_boundary_A": -0.1, "neighbours": "3 Si at 1.73 to 1.77 Å", "counts_as_the_interface": true, "energy_eV": {"r2SCAN": -0.29, "HSE06": -0.41}, "electron_barrier_shift_eV": {"r2SCAN": -0.01, "HSE06": 0.0}}, {"relaxed_in": "r2SCAN", "place": "the first atomic layer of Si", "sort": "in place of Si", "height_over_the_boundary_A": 0.1, "neighbours": "3 Si at 1.77 to 1.86 Å and 1 Ni at 2.08 Å", "replaces_atom": 126, "moved_off_that_site_A": 0.9, "largest_move_of_another_atom_A": 1.1, "counts_as_the_interface": true, "energy_eV": {"r2SCAN": 0.01, "HSE06": -0.1}, "electron_barrier_shift_eV": {"r2SCAN": 0.06, "HSE06": 0.08}}, {"relaxed_in": "r2SCAN", "place": "the interface", "sort": "as an interstitial", "height_over_the_boundary_A": 0.1, "neighbours": "3 Si at 1.78 to 1.84 Å and 1 Ni at 2.13 Å", "counts_as_the_interface": true, "energy_eV": {"r2SCAN": -0.14}, "electron_barrier_shift_eV": {"r2SCAN": -0.03}}, {"relaxed_in": "r2SCAN", "place": "the interior of NiSi", "sort": "in place of Ni", "height_over_the_boundary_A": 7.7, "neighbours": "3 Si at 1.79 to 1.83 Å and 1 Ni at 1.94 Å", "replaces_atom": 240, "moved_off_that_site_A": 1.1, "counts_as_the_interface": false, "energy_eV": {"r2SCAN": 1.67}}, {"relaxed_in": "r2SCAN", "place": "the interior of NiSi", "sort": "in place of Ni", "height_over_the_boundary_A": 7.7, "neighbours": "3 Si at 1.80 to 1.83 Å and 1 Ni at 1.94 Å", "replaces_atom": 209, "moved_off_that_site_A": 1.1, "counts_as_the_interface": false, "energy_eV": {"r2SCAN": 1.66}}, {"relaxed_in": "r2SCAN", "place": "the interior of NiSi", "sort": "in place of Si", "height_over_the_boundary_A": 8.1, "neighbours": "1 Si at 1.78 Å and 3 Ni at 1.87 to 1.90 Å", "replaces_atom": 211, "moved_off_that_site_A": 1.5, "counts_as_the_interface": false, "energy_eV": {"r2SCAN": 4.11}}, {"relaxed_in": "r2SCAN", "place": "the interior of NiSi", "sort": "in place of Si", "height_over_the_boundary_A": 8.1, "neighbours": "1 Si at 1.78 Å and 3 Ni at 1.88 to 1.89 Å", "replaces_atom": 259, "moved_off_that_site_A": 1.5, "counts_as_the_interface": false, "energy_eV": {"r2SCAN": 4.07, "HSE06": 4.42}}], "change_in_an_electrons_potential_energy": {"about": "In r²SCAN, with the dopant on that lowest site: the median over the other atoms in slices of 4 Å, against the deep atoms of Si.", "height_over_the_boundary_A": [-29, -26, -22, -18, -14, -10, -5, -2, 2, 6, 10, 14, 16], "eV": [0.0, 0.0, 0.0, 0.0, 0.0, 0.0, -0.01, 0.01, 0.07, 0.09, 0.09, 0.09, 0.09]}, "why_null": ["For HSE06's segregation energy from Si, HSE06's partition energy and an energy in sites: a run gave no sound result."], "structures": {"about": "Cartesian positions in Å, both relaxed in r²SCAN. The doped one has the lowest site at the interface, and began from PET-MAD's relaxed structure. Atoms count from 1.", "cell": [[3.8496, 7.6993, 0.0], [-7.6993, 7.6993, 0.0], [0.0, 0.0, 60.9708]], "boundary_z": 37.75, "held_atoms": [1, 2, 9, 10, 17, 18, 25, 26, 33, 34, 41, 42, 49, 50, 51, 52, 53, 54, 55, 56, 57, 58, 59, 60, 204, 205, 206, 207, 220, 221, 222, 223, 236, 237, 238, 239, 252, 253, 254, 255, 268, 269, 270, 271], "clean": ["Si 3.535 7.681 7.873", "Si 0.033 1.907 9.158", "Si -5.745 5.756 10.518", "Si -5.783 7.681 11.877", "Si -0.008 11.530 13.237", "Si -3.854 5.755 14.597", "Si 1.920 9.605 15.958", "Si -1.929 3.830 17.319", "Si -0.315 3.832 7.873", "Si 0.033 5.756 9.159", "Si -5.746 9.605 10.518", "Si 1.917 3.831 11.877", "Si -3.858 7.680 13.237", "Si -3.854 9.605 14.598", "Si -1.929 5.755 15.958", "Si -1.929 7.679 17.318", "Si -0.315 7.681 7.873", "Si 0.033 9.606 9.159", "Si 1.954 5.756 10.518", "Si 1.917 7.681 11.877", "Si -3.858 11.530 13.237", "Si -3.854 13.454 14.597", "Si -1.929 9.605 15.958", "Si -1.929 11.529 17.319", "Si -0.315 11.531 7.873", "Si -3.817 5.756 9.159", "Si -1.896 1.906 10.518", "Si -1.933 3.831 11.877", "Si 3.842 7.680 13.237", "Si -0.005 1.906 14.597", "Si -1.930 13.454 15.958", "Si -5.779 7.679 17.318", "Si -4.165 7.681 7.873", "Si -3.817 9.606 9.159", "Si -1.896 5.756 10.518", "Si -1.933 7.681 11.877", "Si -0.008 3.831 13.237", "Si -0.005 5.755 14.597", "Si -5.779 9.605 15.958", "Si -5.779 11.529 17.319", "Si -4.164 11.531 7.873", "Si -3.816 13.456 9.159", "Si -1.896 9.605 10.518", "Si -1.933 11.530 11.877", "Si -0.008 7.680 13.237", "Si -0.005 9.605 14.598", "Si 1.920 5.755 15.958", "Si 1.920 7.679 17.318", "H 2.062 7.680 7.670", "H -7.448 7.681 6.500", "H 0.252 3.832 6.500", "H -1.788 3.831 7.670", "H -1.788 7.683 7.670", "H 0.252 7.680 6.501", "H -1.788 11.531 7.670", "H -3.599 3.832 6.500", "H -5.638 7.681 7.670", "H -3.597 7.682 6.500", "H -5.637 11.531 7.671", "H -3.597 11.531 6.501", "Si -3.854 15.378 18.679", "Si -0.004 1.904 20.039", "Si -1.928 13.454 21.402", "Si -5.778 7.680 22.763", "Si -0.003 11.527 24.118", "Si -3.856 5.751 25.477", "Si 1.924 9.603 26.849", "Si -1.931 3.830 28.212", "Si -3.853 15.369 29.562", "Si -0.005 3.830 18.680", "Si -0.004 5.755 20.040", "Si -5.779 9.603 21.399", "Si -5.778 11.527 22.759", "Si -3.853 7.681 24.125", "Si -3.852 9.607 25.487", "Si -1.932 5.746 26.836", "Si -1.925 7.673 28.185", "Si -0.009 3.836 29.577", "Si -0.004 7.679 18.678", "Si -0.004 9.603 20.039", "Si 1.921 5.755 21.402", "Si 1.921 7.679 22.764", "Si -3.852 11.526 24.119", "Si -3.852 13.449 25.479", "Si -1.923 9.611 26.846", "Si -1.925 11.536 28.213", "Si -0.003 7.657 29.543", "Si -0.004 11.529 18.680", "Si -3.854 5.755 20.040", "Si 1.921 9.602 21.400", "Si -1.928 3.829 22.758", "Si -3.853 15.379 24.125", "Si -0.003 1.907 25.485", "Si -1.929 13.452 26.841", "Si -5.780 7.679 28.197", "Si -0.003 11.531 29.582", "Si -3.854 7.679 18.678", "Si -3.854 9.603 20.039", "Si -1.929 5.756 21.401", "Si -1.928 7.680 22.763", "Si -0.004 3.827 24.118", "Si -0.004 5.748 25.481", "Si -5.779 9.610 26.848", "Si -5.777 11.531 28.218", "Si -3.848 7.685 29.541", "Si -3.854 11.529 18.680", "Si -3.853 13.454 20.041", "Si -1.929 9.602 21.399", "Si -1.928 11.526 22.758", "Si -0.003 7.679 24.126", "Si 0.000 9.606 25.484", "Si 1.923 5.744 26.839", "Si 1.926 7.666 28.195", "Si -3.847 11.535 29.580", "Si -0.022 1.896 30.914", "Si -5.741 5.768 32.292", "Si -5.772 7.706 33.649", "Si 0.009 11.466 35.071", "Si -4.063 5.712 36.398", "Si -1.727 1.905 37.974", "Si -0.002 5.762 30.946", "Si -5.784 9.593 32.247", "Si -5.773 11.502 33.606", "Si -3.907 7.696 35.088", "Si -3.691 9.689 36.354", "Si -2.002 5.783 37.556", "Si -0.018 9.568 30.900", "Si 1.926 5.772 32.310", "Si 1.911 7.706 33.685", "Si -3.771 11.503 34.866", "Si -3.848 13.397 36.214", "Si -2.267 7.785 38.707", "Si -3.834 5.784 30.920", "Si 1.890 9.587 32.263", "Si -1.997 3.822 33.589", "Si 0.010 0.012 35.015", "Si 0.012 1.956 36.363", "Si -2.168 13.195 37.837", "Si -3.844 9.594 30.916", "Si -1.930 5.791 32.313", "Si -1.928 7.685 33.750", "Si -0.072 3.782 34.877", "Si -0.032 5.691 36.228", "Si -5.747 10.341 37.471", "Si -3.840 13.460 30.950", "Si -1.921 9.555 32.285", "Si -1.840 11.497 33.589", "Si 0.027 7.764 35.120", "Si 0.037 9.645 36.636", "Si 1.928 5.040 37.331", "Ni -5.861 9.662 39.691", "Ni 0.779 4.334 40.373", "Si -3.802 9.717 38.960", "Si -4.628 11.447 40.749", "Ni -2.969 8.458 42.410", "Ni -4.143 10.689 43.003", "Si -5.232 9.022 41.822", "Si 1.263 3.597 43.589", "Ni -0.466 6.515 39.768", "Ni -1.244 9.086 40.318", "Si 1.891 6.129 39.381", "Si 0.825 8.195 40.809", "Ni 2.346 5.218 42.394", "Ni 1.210 7.523 43.044", "Si 0.089 5.824 41.917", "Si -1.030 8.241 43.635", "Ni -2.566 11.567 39.612", "Ni -3.786 13.638 40.447", "Si -0.415 10.983 39.132", "Si -5.179 5.426 40.746", "Ni 0.052 9.830 42.382", "Ni -1.050 12.223 43.012", "Si -2.165 10.650 41.739", "Si -3.324 12.884 43.521", "Ni 2.879 8.185 39.696", "Ni -2.376 2.676 40.278", "Si -6.408 7.429 39.241", "Si -0.033 2.162 40.918", "Ni -6.016 6.835 42.350", "Ni 0.485 1.402 43.096", "Si 3.219 7.462 41.904", "Si -1.842 2.031 43.618", "Ni -3.042 5.229 39.689", "Ni -4.279 7.652 40.189", "Si -1.078 4.114 39.054", "Si -2.252 6.872 41.066", "Ni -0.762 3.649 42.432", "Ni -1.870 5.993 43.142", "Si -2.930 4.332 41.829", "Si -4.090 6.748 43.606", "Ni -1.899 9.864 37.856", "Ni -5.660 9.812 45.120", "Ni 0.883 4.401 45.786", "Si -3.396 9.184 44.576", "Si -4.540 11.441 46.317", "Ni -2.997 8.345 47.832", "Ni -5.662 9.812 50.557", "Ni 0.883 4.413 51.214", "Ni -4.153 10.652 48.504", "Si -3.394 9.131 50.017", "Si -5.266 9.025 47.302", "Si 1.271 3.621 49.037", "Si -4.553 11.446 51.802", "Ni -3.007 8.348 53.259", "Ni -4.162 10.658 53.937", "Si -5.272 9.029 52.725", "Si 1.272 3.640 54.471", "Ni -0.269 6.713 45.117", "Ni -1.424 9.052 45.796", "Si 1.985 6.023 44.569", "Si 0.834 8.346 46.332", "Ni 2.389 5.254 47.828", "Ni -0.272 6.728 50.559", "Ni -1.425 9.032 51.223", "Ni 1.233 7.555 48.509", "Si 1.997 6.041 50.020", "Si 0.123 5.926 47.297", "Si -1.034 8.247 49.049", "Si 0.834 8.366 51.802", "Ni 2.382 5.269 53.259", "Ni 1.227 7.579 53.937", "Si 0.117 5.949 52.725", "Si -1.038 8.259 54.471", "Ni -2.580 11.380 45.085", "Ni -3.731 13.657 45.746", "Si -0.329 10.685 44.543", "Si -1.472 12.988 46.323", "Ni 0.073 9.875 47.836", "Ni -2.580 11.353 50.559", "Ni -3.732 13.654 51.218", "Ni -1.078 12.191 48.509", "Si -0.315 10.665 50.019", "Si -2.190 10.575 47.287", "Si -3.342 12.871 49.044", "Si -1.473 12.986 51.803", "Ni 0.073 9.888 53.259", "Ni -1.082 12.198 53.937", "Si -2.192 10.569 52.725", "Si -3.347 12.879 54.471", "Ni 2.803 8.238 45.111", "Ni -2.222 2.855 45.793", "Si -6.454 7.588 44.573", "Si 0.059 2.181 46.320", "Ni -6.080 6.805 47.826", "Ni 2.806 8.269 50.560", "Ni -2.194 2.874 51.222", "Ni 0.459 1.401 48.505", "Si -6.474 7.587 50.016", "Si 3.204 7.461 47.295", "Si -1.810 2.081 49.048", "Si 0.065 2.207 51.802", "Ni -6.087 6.809 53.259", "Ni 0.458 1.419 53.937", "Si 3.197 7.489 52.725", "Si -1.807 2.100 54.471", "Ni -3.364 5.193 45.120", "Ni -4.494 7.520 45.782", "Si -1.099 4.472 44.618", "Si -2.240 6.822 46.326", "Ni -0.705 3.707 47.825", "Ni -3.352 5.193 50.558", "Ni -4.503 7.495 51.216", "Ni -1.845 6.022 48.505", "Si -1.086 4.501 50.016", "Si -2.967 4.398 47.293", "Si -4.109 6.712 49.042", "Si -2.245 6.828 51.801", "Ni -0.697 3.729 53.259", "Ni -1.852 6.039 53.937", "Si -2.962 4.410 52.725", "Si -4.117 6.719 54.471"], "doped": ["Si 3.535 7.681 8.020", "Si 0.033 1.907 9.305", "Si -5.746 5.755 10.665", "Si -5.788 7.679 12.024", "Si -0.014 11.528 13.384", "Si -3.864 5.753 14.745", "Si 1.910 9.601 16.106", "Si -1.943 3.826 17.467", "Si -0.315 3.832 8.019", "Si 0.033 5.756 9.306", "Si -5.747 9.605 10.665", "Si 1.912 3.830 12.024", "Si -3.864 7.678 13.384", "Si -3.864 9.602 14.745", "Si -1.940 5.751 16.106", "Si -1.943 7.676 17.466", "Si -0.315 7.681 8.020", "Si 0.033 9.606 9.305", "Si 1.953 5.755 10.665", "Si 1.912 7.679 12.024", "Si -3.864 11.528 13.384", "Si -3.864 13.452 14.745", "Si -1.940 9.601 16.106", "Si -1.943 11.525 17.467", "Si -0.315 11.531 8.020", "Si -3.817 5.756 9.305", "Si -1.897 1.905 10.664", "Si -1.938 3.830 12.024", "Si 3.835 7.678 13.384", "Si -0.014 1.903 14.745", "Si -1.940 13.451 16.106", "Si -5.793 7.676 17.467", "Si -4.165 7.681 8.020", "Si -3.817 9.606 9.306", "Si -1.897 5.755 10.664", "Si -1.938 7.679 12.024", "Si -0.014 3.828 13.384", "Si -0.014 5.753 14.745", "Si -5.790 9.601 16.106", "Si -5.793 11.525 17.467", "Si -4.164 11.531 8.020", "Si -3.816 13.456 9.306", "Si -1.897 9.604 10.664", "Si -1.938 11.529 12.024", "Si -0.014 7.678 13.384", "Si -0.014 9.602 14.745", "Si 1.910 5.751 16.106", "Si 1.906 7.676 17.467", "H 2.062 7.680 7.816", "H -7.448 7.681 6.647", "H 0.252 3.832 6.647", "H -1.788 3.831 7.816", "H -1.788 7.683 7.817", "H 0.252 7.680 6.647", "H -1.788 11.531 7.817", "H -3.599 3.832 6.647", "H -5.638 7.681 7.817", "H -3.597 7.682 6.647", "H -5.637 11.531 7.818", "H -3.597 11.531 6.647", "Si -3.869 15.374 18.828", "Si -0.023 1.899 20.189", "Si -1.948 13.448 21.550", "Si -5.800 7.673 22.911", "Si -0.027 11.521 24.272", "Si -3.881 5.745 25.634", "Si 1.893 9.594 26.992", "Si -1.966 3.815 28.358", "Si -3.887 15.363 29.705", "Si -0.020 3.824 18.828", "Si -0.022 5.749 20.188", "Si -5.797 9.598 21.550", "Si -5.800 11.522 22.910", "Si -3.876 7.671 24.272", "Si -3.876 9.597 25.631", "Si -1.957 5.741 26.995", "Si -1.955 7.668 28.351", "Si -0.031 3.817 29.700", "Si -0.020 7.674 18.828", "Si -0.023 9.599 20.189", "Si 1.902 5.748 21.550", "Si 1.898 7.672 22.912", "Si -3.876 11.523 24.271", "Si -3.880 13.448 25.633", "Si -1.954 9.597 26.995", "Si -1.959 11.522 28.360", "Si -0.037 7.680 29.720", "Si -0.020 11.524 18.828", "Si -3.872 5.749 20.188", "Si 1.900 9.597 21.550", "Si -1.952 3.823 22.909", "Si -3.877 15.372 24.272", "Si -0.030 1.898 25.632", "Si -1.958 13.446 26.996", "Si -5.806 7.675 28.351", "Si -0.041 11.522 29.729", "Si -3.869 7.675 18.827", "Si -3.872 9.599 20.189", "Si -1.948 5.748 21.549", "Si -1.951 7.671 22.911", "Si -0.028 3.820 24.268", "Si -0.031 5.740 25.633", "Si -5.802 9.597 26.989", "Si -5.799 11.516 28.354", "Si -3.880 7.667 29.709", "Si -3.869 11.524 18.828", "Si -3.872 13.449 20.189", "Si -1.948 9.597 21.551", "Si -1.951 11.523 22.910", "Si -0.028 7.669 24.274", "Si -0.030 9.595 25.632", "Si 1.893 5.743 26.994", "Si 1.886 7.668 28.352", "Si -3.880 11.509 29.729", "Si -0.050 1.891 31.054", "Si -5.802 5.729 32.455", "Si -5.827 7.649 33.819", "Si -0.026 11.492 35.227", "Si -4.087 5.686 36.617", "Si -1.754 1.912 38.025", "Si -0.031 5.741 31.056", "Si -5.825 9.540 32.400", "Si -5.804 11.475 33.700", "Si -3.905 7.585 35.191", "Si -3.703 9.548 36.464", "Si -1.843 5.812 37.585", "Si -0.062 9.601 31.099", "Si 1.890 5.752 32.411", "Si 1.871 7.703 33.749", "Si -3.951 11.497 35.134", "Si -4.248 13.419 36.474", "Si -2.308 7.770 38.735", "Si -3.882 5.756 31.084", "Si 1.881 9.636 32.424", "Si -1.990 3.871 33.795", "Si -0.095 -0.044 35.131", "Si -0.062 1.959 36.393", "Si -2.413 13.206 37.978", "Si -3.873 9.573 31.088", "Si -1.944 5.768 32.426", "Si -1.938 7.629 33.871", "Si -0.008 3.859 35.052", "Si 0.299 5.753 36.413", "Si -5.801 9.389 37.547", "Si -3.871 13.444 31.076", "Si -1.975 9.575 32.503", "Si -1.962 11.521 33.852", "Si 0.029 7.752 35.215", "Si 0.031 9.637 36.705", "N 1.851 5.743 37.289", "Ni -5.778 9.794 39.792", "Ni 0.847 4.397 40.311", "Si -3.738 9.752 39.073", "Si -4.585 11.554 40.722", "Ni -2.974 8.452 42.425", "Ni -4.139 10.704 43.027", "Si -5.238 9.033 41.868", "Si 1.278 3.608 43.561", "Ni -0.477 6.497 39.714", "Ni -1.323 9.080 40.355", "Si 1.842 6.095 39.029", "Si 0.770 8.205 40.808", "Ni 2.399 5.255 42.377", "Ni 1.227 7.526 43.029", "Si 0.114 5.828 41.888", "Si -1.018 8.240 43.631", "Ni -2.515 11.580 39.648", "Ni -3.761 13.703 40.162", "Si -0.393 10.942 39.157", "Si -5.140 5.447 40.749", "Ni 0.053 9.833 42.372", "Ni -1.030 12.229 43.017", "Si -2.178 10.667 41.776", "Si -3.305 12.892 43.549", "Ni 2.761 8.162 39.694", "Ni -2.327 2.704 40.290", "Si -6.439 7.691 39.085", "Si -0.024 2.146 40.884", "Ni -6.023 6.826 42.338", "Ni 0.461 1.387 43.079", "Si 3.240 7.430 41.824", "Si -1.829 2.036 43.599", "Ni -3.023 5.241 39.660", "Ni -4.306 7.666 40.243", "Si -1.008 4.114 39.062", "Si -2.247 6.860 41.077", "Ni -0.738 3.657 42.401", "Ni -1.851 5.998 43.140", "Si -2.912 4.340 41.824", "Si -4.090 6.749 43.611", "Ni -1.901 9.835 37.900", "Ni -5.661 9.817 45.107", "Ni 0.894 4.405 45.766", "Si -3.391 9.191 44.582", "Si -4.534 11.443 46.310", "Ni -2.994 8.347 47.830", "Ni -5.659 9.814 50.557", "Ni 0.885 4.413 51.212", "Ni -4.149 10.652 48.499", "Si -3.391 9.132 50.015", "Si -5.264 9.030 47.294", "Si 1.279 3.624 49.035", "Si -4.551 11.447 51.802", "Ni -3.007 8.349 53.259", "Ni -4.162 10.658 53.937", "Si -5.272 9.029 52.725", "Si 1.272 3.640 54.471", "Ni -0.260 6.714 45.117", "Ni -1.415 9.057 45.793", "Si 2.000 6.034 44.557", "Si 0.838 8.345 46.332", "Ni 2.397 5.255 47.824", "Ni -0.270 6.729 50.559", "Ni -1.422 9.035 51.221", "Ni 1.236 7.557 48.508", "Si 1.999 6.041 50.016", "Si 0.131 5.924 47.293", "Si -1.030 8.247 49.048", "Si 0.836 8.366 51.802", "Ni 2.382 5.269 53.259", "Ni 1.227 7.579 53.937", "Si 0.117 5.949 52.725", "Si -1.038 8.259 54.471", "Ni -2.561 11.385 45.097", "Ni -3.724 13.661 45.758", "Si -0.318 10.685 44.538", "Si -1.456 12.994 46.327", "Ni 0.080 9.877 47.836", "Ni -2.576 11.355 50.558", "Ni -3.731 13.654 51.218", "Ni -1.070 12.193 48.510", "Si -0.310 10.666 50.018", "Si -2.182 10.576 47.291", "Si -3.336 12.873 49.044", "Si -1.471 12.988 51.803", "Ni 0.073 9.888 53.259", "Ni -1.082 12.198 53.937", "Si -2.192 10.569 52.725", "Si -3.347 12.879 54.471", "Ni 2.802 8.243 45.111", "Ni -2.214 2.855 45.784", "Si -6.458 7.591 44.564", "Si 0.065 2.185 46.314", "Ni -6.074 6.810 47.827", "Ni 2.808 8.269 50.559", "Ni -2.189 2.876 51.220", "Ni 0.465 1.406 48.502", "Si -6.473 7.589 50.016", "Si 3.207 7.468 47.295", "Si -1.804 2.082 49.046", "Si 0.068 2.206 51.802", "Ni -6.087 6.809 53.259", "Ni 0.458 1.419 53.937", "Si 3.197 7.489 52.725", "Si -1.807 2.100 54.471", "Ni -3.347 5.197 45.116", "Ni -4.493 7.521 45.781", "Si -1.085 4.466 44.598", "Si -2.232 6.826 46.324", "Ni -0.696 3.708 47.821", "Ni -3.349 5.194 50.558", "Ni -4.501 7.496 51.217", "Ni -1.840 6.022 48.503", "Si -1.083 4.503 50.012", "Si -2.959 4.397 47.290", "Si -4.103 6.714 49.044", "Si -2.242 6.829 51.802", "Ni -0.697 3.729 53.259", "Ni -1.852 6.039 53.937", "Si -2.962 4.410 52.725", "Si -4.117 6.719 54.471"]}, "notes_on_the_results": {"warnings": ["At the interface r²SCAN puts N 0.29 eV lower as an interstitial, so the main values aren't those of its lowest site.", "In r²SCAN a site in the first atomic layer of Si is only 0.01 eV over the interface's lowest and gives a shift of +0.06 eV, so the shift hangs on which is taken.", "HSE06 puts another of the sites 0.10 eV under r²SCAN's lowest, which the main values keep.", "In r²SCAN a site about halfway to the interior of Si differs from the like site there by −0.17 eV, so that reference depends on its depth or its neighbours.", "Inside Si, r²SCAN puts N 0.13 eV lower as an interstitial, so the main value from there isn't counted from its lowest site.", "Inside NiSi, r²SCAN puts N 2.41 eV lower in place of Ni, so the main value from there isn't counted from its lowest site."]}, "run_times": ["r²SCAN relaxation in our DFT code, 49 runs (271 to 272 atoms): 339 to 1,691 s each on 16 vCPUs (AMD EPYC).", "search of the dopant's sites with the learned potential PET-MAD (271 atoms): 3,268 s on 16 vCPUs (AMD EPYC).", "r²SCAN single point in our DFT code, 17 runs (2 to 272 atoms): 3 to 645 s each on 16 vCPUs (AMD EPYC).", "r²SCAN single point in our DFT code, 19 runs (271 to 272 atoms): 354 to 761 s each on 32 vCPUs (AMD EPYC).", "r²SCAN relaxation in our DFT code, 2 runs (271 to 272 atoms): 631 to 640 s each on 32 vCPUs (AMD EPYC).", "run in our DFT code that needed a larger machine, 4 runs (271 to 272 atoms): 865 to 1,216 s each on 60 vCPUs (AMD EPYC, Intel Xeon).", "r²SCAN single point in our DFT code, 2 runs (271 to 272 atoms): 1,213 to 1,849 s each on 60 vCPUs (Intel Xeon).", "HSE06 single point in our DFT code, 12 runs (271 to 272 atoms): 280 to 989 s each on 32 vCPUs (AMD EPYC).", "HSE06 single point in our DFT code, 2 runs (271 atoms): 872 to 1,128 s each on 60 vCPUs (Intel Xeon).", "HSE06 single point in our DFT code (2 atoms): 7 s on 16 vCPUs (AMD EPYC).", "r²SCAN band edges of a bulk crystal in our DFT code, 2 runs (2 atoms): 5 s each on 16 vCPUs (AMD EPYC).", "HSE06 band edges of a bulk crystal in our DFT code (2 atoms): 7 s on 16 vCPUs (AMD EPYC)."]}